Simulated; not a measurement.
{"formula": "Ba2IrPdN", "space_group": "P4/mmm", "property": "band gap", "method": {"name": "HSE06, without phonons or spin–orbit coupling, but for the values that name the coupling", "program": "dft", "known_error": "In our tests HSE06 closed several narrow gaps, of up to 0.3 eV, and an optical one of 0.75 eV. A zero can also be false where the real crystal has a lower symmetry."}, "notes": ["The calculation keeps the crystal's symmetry, so it could miss a gap that needs orbitals or charges to order, or atoms to pair."], "values": {"band_gap_eV": 0.0, "band_gap_with_spin_orbit_eV": 0.0}, "structure": {"cell": {"a": 5.716, "c": 3.729}, "sites": [["Ba", "2e", 0, 0.5, 0.5], ["Ir", "1a", 0, 0, 0], ["Pd", "1c", 0.5, 0.5, 0], ["N", "1b", 0, 0, 0.5]], "relaxed_in": "r²SCAN+rVV10", "starting_structure": "a calculated one from the Alexandria database"}, "ground_state": {"method": "r²SCAN+rVV10", "program": "dft", "energy_above_hull_meV_per_atom": 41, "band_gap_eV": 0.0, "band_gap_with_spin_orbit_eV": 0.0, "magnetic_order": "none"}, "notes_on_the_results": {"notes": ["When HSE06 is made self-consistent with spin–orbit coupling, there is still no gap."]}, "run_times": {"this_property": ["HSE06 single point with band energies (5 atoms, 175 k-points, bands at 8 k-points): 14 s on 16 vCPUs (AMD EPYC).", "HSE06 single point (5 atoms, 175 k-points): 12 s on 16 vCPUs (AMD EPYC).", "r²SCAN+SOC single point with band energies (5 atoms, 216 k-points, with a search for the band edges over many further k-points): 10 s on 16 vCPUs (AMD EPYC).", "HSE06+SOC single point with band energies (5 atoms, 175 k-points, bands at 5 k-points): 80 s on 16 vCPUs (AMD EPYC).", "r²SCAN single point, 2 runs (5 atoms): 4 s (72 k-points) and 9 s (700 k-points) on 4 vCPUs (AMD EPYC).", "r²SCAN single point with band energies (5 atoms, 350 k-points, bands at 188 k-points): 12 s on 4 vCPUs (AMD EPYC).", "Together these used 33 vCPU-minutes."]}}